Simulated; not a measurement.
{"formula": "SrBe2N2", "space_group": "I4/mcm", "property": "point defect", "of": {"defect": "Li on Be's site"}, "method": {"name": "HSE06 supercell at one k-point, with the atoms held where r²SCAN left them after a search in PBEsol, and corrected for its size", "program": "VASP 6.6.1, with our DFT code for the band gap and the permittivities, and pydefect 0.10.1 for the correction", "known_error": "Only two deep acceptors' levels were checked, which were 0.06 and 0.13 eV deeper than measured; it binds localised holes less deeply than our study in r²SCAN, by up to 2 eV in the widest gaps."}, "notes": ["Charges from +1 to −1 were calculated, in a supercell of 80 atoms whose images lie 10.9 Å apart. There, at one mean-value k-point, away from Γ, VASP relaxed nine defect structures with PBEsol, and then, with r²SCAN, the best at each charge that the defect held. A relaxation stops, often at its first step in the second functional, once it is predicted to gain under 4 meV more in the first or 8 meV in the second, and that gain is counted. One that runs out of steps may have up to 50 meV left. The size correction (after Kumagai and Oba) uses a static permittivity of 10.3 to 15.2 by axis.", "Only the nearest neighbours are listed, so longer bonds may be left out.", "The remaining notes are on the crystal's structure and ground state.", "The gap in r²SCAN is typically 20 to 30% too narrow, by our tests."], "caution": "Some of these results are doubtful; see the notes after them.", "values": {"host_band_gap_eV": 3.06, "stable_charges": [0, -1], "further_charges_may_be_stable": true, "transition_levels": [{"charges": "0/-1", "above_valence_band_eV": 0.81, "below_conduction_band_eV": 2.26}]}, "structure": {"cell": {"a": 5.598, "c": 7.564}, "sites": [["Sr", "4a", 0, 0, 0.25], ["Be", "8h", 0.127, 0.627, 0], ["N", "8h", 0.3321, 0.8321, 0]], "relaxed_in": "r²SCAN", "starting_structure": "a measured one from the Crystallography Open Database"}, "ground_state": {"method": "r²SCAN", "program": "our DFT code", "energy_above_hull_meV_per_atom": 0, "magnetic_order": "none"}, "notes_on_the_results": {"notes": ["VASP then ran HSE06 on three of the defect's structures and on the perfect cell, with the atoms held. Those are the states that were stable in r²SCAN or might become so, and the hybrid hasn't tested any other charge. The valence-band top is the perfect cell's highest level, moved by r²SCAN's step from its k-point to the true top, and the gap of 3.1 eV is HSE06's by our DFT code.", "As the Fermi level rises through the gap, the defect's charge goes from 0 to −1. (0/−1) lies 0.81 eV above the valence-band top and 2.26 eV below the conduction-band bottom. No positive state was found to be stable in the gap (but no starting structure put a second hole into the first one's distortion).", "Counting from the valence-band top, the study from r²SCAN's energies, in the same gap, has (0/−1) at 1.01 eV. That study's energy at a charge of 0 isn't plain r²SCAN's, whose self-interaction tends to spread a carrier. The trapped hole's energy is taken from its orbital, as calculated in the same structure without that carrier.", "At a charge of −1, it has 3 N at 1.79 to 1.84 Å and 1 Be at 2.01 Å, where Be had 3 N at 1.62 to 1.67 Å and 1 Be at 2.01 Å. At a charge of 0, with one unpaired electron and 56% of the atoms' spin on one N, it has 3 N at 1.78 to 1.88 Å and 1 Be at 2.01 Å, where Be had 3 N at 1.62 to 1.67 Å and 1 Be at 2.01 Å.", "With self-interaction taken out, the study in r²SCAN traps a hole 1.01 eV from the valence-band top, at a charge of 0. Methods can differ by half an eV or more on such a carrier, even on one structure.", "HSE06 often makes so wide a gap too narrow, by a few tenths of an eV or, in the widest, by over 2 eV, so levels may lie further from one edge or both than is given, and one just inside the true gap may be missed."]}, "run_times": {"this_property": ["Our DFT code, r²SCAN single point (10 atoms, 75 k-points): 5 s on 4 vCPUs (Intel Xeon 6975P-C).", "Our DFT code, HSE06 single point with band energies (10 atoms, 75 k-points, bands at 6 k-points): 44 s on 16 vCPUs (AMD EPYC).", "Our DFT code, r²SCAN single point with band energies (10 atoms, 6×6×6 k-mesh, bands at 4 k-points): 7 s on 4 vCPUs (Intel Xeon 6975P-C).", "Our DFT code, r²SCAN DFPT Γ-point phonons, permittivity and Born charges with their ground state (10 atoms, 5×5×5 k-mesh, further k-points of its own for the field's response): 14 s on 16 vCPUs (AMD EPYC).", "pydefect, finite-size charge corrections, 15 runs: 2 to 4 s each on 4 vCPUs, summing to 37 s.", "Its runs, timed or not, include those on the perfect crystal, and the semilocal search for the defect's structures."]}}